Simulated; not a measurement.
{"formula": "C8H15NO6", "space_group": "P1", "property": "refractive index and optical absorption", "method": {"name": "r²SCAN+rVV10 by independent particles, moved to HSE06's gap, without excitons, local fields, phonons or spin–orbit coupling", "program": "dft", "known_error": "In our tests on three crystals of molecules or rare-gas atoms the refractive index was 6 to 9% too high, partly because their relaxed cells are denser than the measured ones."}, "notes": ["Local fields, which are strong in a molecule or a molecular ion, would lower the index most along its bonds, and can halve the birefringence, though they hardly changed a carbonate's.", "The onsets rest on HSE06's gap, which is too narrow in such crystals, and leave out excitons, which lower a real edge and so take back much of that error, or reverse it. In our two tests, that gap lay 0.3 and 0.4 eV above the measured edge of absorption.", "Coordinates of k are in the reciprocal axes of the conventional cell.", "The remaining notes are on the crystal's structure and ground state.", "In a crystal of molecules, the gap in r²SCAN+rVV10 was typically 35 to 45% narrower than by G₀W₀ in our tests."], "caution": "Some of these results are doubtful; see the notes after them.", "values": {"refractive_index_at_long_wavelengths": 1.57, "electronic_permittivity": 2.46, "refractive_index_at_589_nm": 1.58, "refractive_index_at_589_nm_by_polarisation": {"at 39° from a": 1.54, "at 44° from c": 1.56, "at 29° from b": 1.64}, "birefringence_at_long_wavelengths": 0.094, "birefringence_at_589_nm": 0.1, "abbe_number": 62, "onset_of_direct_absorption_at_1_per_μm_eV": 5.55, "onset_above_band_gap_eV": 0.37, "onset_of_direct_absorption_at_10_per_μm_eV": 6.45, "direct_absorption_at_589_nm_per_μm": 0, "efficiency_of_an_ideal_solar_cell_0.5_μm_thick_by_direct_absorption_percent": 0.0}, "structure": {"cell": {"a": 5.612, "b": 9.651, "c": 9.497, "alpha": 88.55, "beta": 78.86, "gamma": 81.01}, "sites": [["C", "1a", 0, 0, 0], ["C", "1a", -0.0085, 0.1848, 0.7294], ["C", "1a", 0.1097, 0.8662, 0.0659], ["C", "1a", 0.2395, 0.3153, 0.3671], ["C", "1a", 0.2859, 0.3865, 0.0544], ["C", "1a", 0.4486, 0.4714, 0.7181], ["C", "1a", 0.4809, 0.6603, 0.5375], ["C", "1a", 0.4858, 0.8535, 0.3502], ["C", "1a", 0.5213, 0.4491, 0.0615], ["C", "1a", 0.6276, 0.5543, 0.6234], ["C", "1a", 0.6351, 0.7336, 0.4177], ["C", "1a", 0.6776, 0.0475, 0.6708], ["C", "1a", 0.7738, 0.6247, 0.7127], ["C", "1a", 0.7917, 0.097, 0.7903], ["C", "1a", 0.892, 0.9683, 0.8708], ["C", "1a", 1.0103, 0.2494, 0.356], ["H", "1a", 0.0368, 0.9027, 0.7967], ["H", "1a", 0.0681, 0.2281, 0.813], ["H", "1a", 0.1442, 0.0653, 0.9698], ["H", "1a", 0.1419, 0.1216, 0.6567], ["H", "1a", 0.229, 1.0108, 0.3978], ["H", "1a", 0.3515, 0.7031, 0.0228], ["H", "1a", 0.3139, 0.5415, 0.7933], ["H", "1a", 0.3478, 0.4181, 0.6539], ["H", "1a", 0.3698, 0.7415, 0.6109], ["H", "1a", 0.3546, 0.6082, 0.4909], ["H", "1a", 0.5876, 0.2717, 0.3658], ["H", "1a", 0.5453, 0.3919, 0.7796], ["H", "1a", 0.5346, -0.016, 0.7132], ["H", "1a", 0.6519, 0.7021, 0.7861], ["H", "1a", 0.5953, 0.1359, 0.6133], ["H", "1a", 0.6587, 0.6204, 0.2275], ["H", "1a", 0.646, 0.1621, 0.8648], ["H", "1a", 0.663, 0.0232, 0.1418], ["H", "1a", 0.7564, 0.4803, 0.5491], ["H", "1a", 0.7477, 0.1782, 0.0802], ["H", "1a", 0.7746, 0.7797, 0.4588], ["H", "1a", 0.7463, 0.9045, 0.9074], ["H", "1a", 0.8182, 0.9839, 0.5925], ["H", "1a", 0.8692, 0.5473, 0.777], ["H", "1a", 0.8316, 0.537, 0.338], ["H", "1a", 0.9159, 0.6769, 0.2441], ["H", "1a", 0.9137, 0.6778, 0.6462], ["H", "1a", 0.8804, 0.0857, 0.2051], ["H", "1a", 0.917, 0.2736, 0.6687], ["H", "1a", 0.9432, 0.4325, 0.0482], ["O", "1a", 0.0275, 0.1189, 0.3479], ["O", "1a", 0.0421, 0.8354, 0.1909], ["O", "1a", 0.0928, 0.4813, 0.051], ["O", "1a", 0.2296, 0.4422, 0.3688], ["O", "1a", 0.2797, 0.7899, 0.9735], ["O", "1a", 0.2884, 0.26, 0.0552], ["O", "1a", 0.3265, 0.9319, 0.4459], ["O", "1a", 0.4355, 0.2227, 0.3695], ["O", "1a", 0.5056, 0.5775, 0.0843], ["O", "1a", 0.5184, 0.8722, 0.2209], ["O", "1a", 0.7162, 0.3622, 0.0463], ["O", "1a", 0.8199, 0.3359, 0.3518], ["N", "1a", 0.7686, 0.6345, 0.3006], ["N", "1a", 0.8089, 0.0776, 0.113]], "relaxed_in": "r²SCAN+rVV10", "starting_structure": "a measured one from the Crystallography Open Database"}, "ground_state": {"method": "r²SCAN+rVV10", "program": "dft", "energy_above_hull_meV_per_atom": 116, "magnetic_order": "none"}, "notes_on_the_results": {"notes": ["Every transition is moved up by 1.36 eV, which makes the least direct gap 5.35 eV, as in HSE06. The band gap in HSE06 is 5.18 eV, and without phonons nothing is absorbed between the two.", "The transition across r²SCAN+rVV10's least direct gap, at the zone-boundary point k = (0.5, 0.5, 0.5), is forbidden or nearly so: its Kane energy 2|p|²/m is under 0.01 eV. The first transition at that point whose mean Kane energy is 1 eV or more lies 2.48 eV higher.", "Some polarisation reaches 1 per μm at 5.54 eV, but from 5.66 to 5.83 eV none does, and only at 6.74 eV do they all. The first polarisation lies at 43° from c and the last at 37° from a, 89° apart. In between, the strongest absorption falls back to 0.27 per μm, at 5.73 eV.", "Up to 12 eV, the mean ε₂, smoothed by 0.1 eV, has 5 peaks, of which the lowest in energy and the most prominent are 0.70 at 6.6 eV, 0.76 at 7.0 eV, 1.6 at 8.5 eV and 1.9 at 10.2 eV.", "A weaker band lies below the main absorption, and the onset at 1 per μm may be either's.", "The remaining notes are on the crystal's structure and ground state.", "Its volume ends 7% smaller than in the measured structure from which it began. The calculation leaves out thermal and zero-point expansion."]}, "run_times": {"this_property": ["HSE06 single point with band energies (60 atoms, 12 k-points, bands at 4 k-points): 24 s on 16 vCPUs (AMD EPYC).", "r²SCAN+rVV10 single point with independent-particle optics (60 atoms, 40 k-points, 219 bands, k·p interpolation between the k-points): 34 s on 16 vCPUs (AMD EPYC).", "r²SCAN+rVV10 single point with independent-particle optics (60 atoms, 40 k-points, 1 k-point for the optics, 86 empty bands): 39 s on 16 vCPUs (AMD EPYC).", "Together these used 26 vCPU-minutes."]}}